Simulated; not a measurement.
{"material": "amorphous SiO₂/largely crystalline HfO₂ with an oxide layer of 50% Nb and 50% Sc", "family": "dipole layers between amorphous silica and largely crystalline hafnia", "design": {"dopant": "Sc", "codopant": "Nb", "share": 50}, "added_cations_1e14_per_cm2": {"Nb": 3.63, "Sc": 3.63}, "method": "Learned potentials made this structure. NEP89 quenched the two films, and PET-MAD relaxed them, and then, with every mass set to 25 u, melted the middle of the stack at 5000 K, held it at 3200 K for 4.5 ps, cooled it to 1400 K in 9 ps and then to 100 K, and relaxed it. r²SCAN at 500 eV (PAW, Γ point, dipole correction) then relaxed it for up to 12 steps, towards 0.12 eV/Å. Atoms tagged 0 stayed where the potentials put them, and those tagged 2 moved as one body. The undoped stacks' and crystalline oxides' values were calculated beforehand in the DFT code, with the same PAW files. A threshold shift is the vacuum step of a blank, which is the same stack with a layer of HfO₂, less this stack's.", "check_against_measurements": "This method missed its check: for six elements, differences between mean shifts were 0.32 V off, where 0.25 was allowed and predicting no change gives 0.44. That supports a large change's direction, and not its size. The other quantities are unchecked. No measured shift was compared for Nb. Measured with Sc alone, in other stacks: −0.05 V for a whole film of its oxide, with fixed charge taken out (Adachi et al., ECS Transactions 11(4), 157, 2007).", "limits": "There is no silicon channel, gate metal or fixed charge, and the layer was put at the interface by hand. The potentials have no explicit long-range electrostatics. PET-MAD's energies favour large dipoles more than r²SCAN's do, so it probably exaggerates differences between layers. The slab's free faces can set its gap. The melt's height is fixed by an assumed volume for each oxide, which the added thickness mostly repeats.", "note": "This is one small glass. Its step scatters from glass to glass by 0.6 to 1.2 V, depending on the layer, so only the mean of many is a prediction. A state's shares are as the DFT code divides it among the atoms, and another division would give other shares.", "zero_of_the_shifts": "The blank only adds HfO₂ to HfO₂, which should shift nothing, yet its vacuum step lies 0.26 ± 0.05 V from that of the stack with no layer, for an unknown cause. So the zero of these shifts is unsure by about that much, and those from the blank were mostly more negative than the measured ones. This layer's mean shift is negative from the blank and positive from the stack with no layer, so the calculation doesn't show which way it moves a threshold.", "threshold_shift_of_all_cells_V": {"mean": -0.1, "standard_error": 0.065, "cells": 128, "mean_from_the_stack_with_no_layer": 0.164}, "r2SCAN": {"vacuum_step_hafnia_less_silica_eV": -0.799, "slab_gap_eV": 3.412, "highest_filled_state_shares": {"Si": 0.0, "O": 0.95, "Hf": 0.05, "Sc": 0.0, "Nb": 0.0}, "lowest_empty_state_shares": {"Si": 0.0, "O": 0.33, "Hf": 0.07, "Sc": 0.02, "Nb": 0.58}, "threshold_shift_V": -0.574, "largest_force_left_eV_per_angstrom": 0.145, "dopants": {"Nb": {"effective_coordination_number": 4.42, "oxygen_bond_angstrom": 1.904, "share_of_its_oxygens_on_Si": 0.29, "share_of_its_oxygens_on_Hf": 0.53}, "Sc": {"effective_coordination_number": 5.08, "oxygen_bond_angstrom": 2.095, "share_of_its_oxygens_on_Si": 0.47, "share_of_its_oxygens_on_Hf": 0.53}}, "Si_O_Si_bridges": 38, "oxygens_on_one_Si": 19, "O_O_bonds": 0}, "structure_from_the_learned_potentials": {"cell_angstrom": [10.5, 10.5, 29.0], "elements": "Si Si Si O Si O Si O O O O Si Si Si Si O O Si O Si Si O O Si O Si O O Si O O Si O Si O Si Si O Si Si Si O O O O O O O O Si O O O O Si O O O O O O O O O O O O O O O O O O Hf Hf O O O O O O O O O Hf O O O O O O O O Hf O O O Hf O Hf O O Hf O Hf Hf Hf O O O Hf O O Hf Hf O O Hf O O Hf Hf O O O Hf Hf O O Hf Hf O Hf O O O O Hf Hf O O Hf O O Sc O O Sc O Nb O Nb O O O O Nb O Nb O O O O O O Sc O Sc", "tags": "101111000111011101011101101001101000010001110000010101001001000001010111211112112111222122212111221211221122222222112222112121111211212112121221111111111111111111111111", "positions_angstrom": [[4.338, 7.195, 10.483], [4.583, 10.281, 6.077], [8.572, 5.291, 11.041], [9.846, 8.433, 12.978], [6.758, 10.22, 14.708], [8.45, 3.788, 10.117], [7.96, 3.932, 8.463], [3.571, 0.845, 5.32], [2.392, 4.998, 7.582], [6.18, 6.324, 14.426], [5.692, 6.88, 9.603], [0.575, 5.498, 12.771], [2.43, 1.911, 5.836], [1.831, 2.973, 11.709], [4.553, 2.901, 10.48], [2.93, 0.694, 9.768], [4.439, 0.126, 7.68], [6.502, 6.185, 15.994], [9.932, 1.533, 7.336], [9.324, 2.351, 10.829], [8.34, 1.922, 13.797], [4.477, 6.527, 11.937], [4.771, 2.489, 8.858], [0.536, 8.29, 11.933], [5.538, 4.011, 11.09], [3.667, 1.329, 8.482], [3.082, 6.565, 9.686], [2.744, 3.464, 5.408], [8.448, 7.494, 6.634], [7.735, 10.406, 16.08], [0.397, 2.599, 10.95], [3.612, 7.319, 6.365], [1.568, 4.211, 12.766], [7.721, 10.218, 5.896], [0.664, 5.128, 5.716], [2.115, 6.365, 8.413], [6.062, 6.389, 8.103], [8.527, 2.266, 12.198], [2.249, 4.91, 5.957], [8.604, 1.15, 8.19], [9.87, 1.815, 5.732], [2.979, 3.428, 10.645], [10.382, 8.245, 10.418], [10.057, 5.12, 11.553], [9.361, 3.34, 5.395], [0.924, 1.578, 5.267], [7.606, 2.42, 8.005], [9.434, 7.773, 7.912], [8.337, 8.736, 5.594], [9.903, 7.186, 9.317], [4.711, 6.505, 7.243], [4.747, 1.557, 11.41], [7.852, 10.403, 7.509], [9.438, 0.829, 14.205], [9.651, 4.77, 6.138], [9.295, 4.494, 7.711], [0.629, 6.208, 8.993], [6.132, 10.405, 5.551], [3.072, 6.178, 5.308], [8.478, 3.247, 14.685], [4.128, 8.732, 5.778], [7.008, 7.414, 7.328], [8.808, 6.131, 5.804], [6.715, 4.896, 8.092], [2.352, 7.602, 7.374], [10.145, 5.667, 14.087], [8.712, 0.802, 5.153], [1.621, 9.493, 11.897], [2.51, 1.845, 7.464], [8.987, 1.17, 9.773], [8.578, 6.364, 9.844], [2.41, 1.713, 12.531], [8.649, 1.675, 23.774], [1.45, 7.345, 20.03], [9.916, 10.217, 15.769], [4.118, 8.802, 10.697], [1.075, 5.507, 16.43], [8.619, 3.426, 21.82], [1.468, 2.995, 19.356], [2.025, 5.37, 19.84], [0.964, 8.661, 23.847], [2.277, 9.04, 19.762], [6.983, 0.288, 19.022], [10.151, 8.608, 20.241], [4.774, 5.163, 22.304], [8.653, 8.667, 23.783], [8.616, 10.414, 21.828], [0.222, 3.089, 17.054], [5.893, 3.417, 22.007], [3.403, 1.668, 23.786], [8.622, 6.925, 21.818], [1.238, 0.425, 16.141], [0.649, 6.92, 22.018], [3.315, 3.715, 19.687], [4.615, 5.273, 20.164], [9.886, 4.978, 20.128], [3.405, 8.658, 23.774], [7.363, 6.916, 23.4], [4.584, 1.767, 20.011], [10.029, 5.171, 22.305], [8.16, 6.251, 15.922], [2.637, 8.509, 15.956], [7.358, 3.421, 23.4], [3.37, 6.897, 21.826], [6.478, 9.453, 17.378], [3.737, 10.29, 19.645], [10.029, 8.666, 22.317], [3.364, 10.42, 21.829], [3.364, 3.408, 21.82], [3.403, 5.154, 23.78], [10.03, 1.669, 22.312], [0.962, 1.669, 23.842], [0.96, 5.169, 23.838], [7.361, 10.418, 23.408], [5.613, 5.205, 12.779], [3.674, 1.801, 15.433], [0.641, 3.419, 22.021], [2.114, 10.415, 23.417], [6.214, 8.664, 23.832], [0.642, 10.416, 22.034], [0.725, 4.704, 18.352], [5.292, 6.832, 19.167], [6.208, 5.168, 23.829], [5.542, 2.275, 17.202], [8.65, 5.175, 23.771], [8.972, 10.114, 19.616], [4.42, 3.708, 16.073], [3.665, 5.676, 15.548], [9.782, 0.065, 17.777], [2.113, 6.911, 23.411], [3.257, 0.008, 16.319], [0.582, 6.964, 18.315], [4.772, 1.668, 22.31], [9.232, 5.06, 17.749], [6.21, 1.674, 23.833], [3.294, 3.984, 17.71], [8.079, 8.613, 18.337], [4.781, 8.662, 22.307], [0.715, 1.505, 18.162], [5.888, 10.418, 22.023], [4.082, 10.299, 13.162], [2.113, 3.415, 23.409], [5.895, 6.913, 22.009], [1.305, 6.878, 12.32], [9.64, 4.455, 15.704], [6.004, 4.822, 16.683], [3.508, 6.893, 18.175], [9.22, 7.217, 17.491], [7.235, 6.093, 19.188], [3.29, 10.319, 11.496], [2.624, 0.778, 18.202], [6.446, 2.136, 18.746], [7.327, 8.932, 13.983], [6.815, 1.18, 13.922], [7.55, 5.569, 12.207], [5.383, 9.989, 15.552], [8.19, 4.507, 19.366], [9.714, 8.263, 15.801], [2.589, 6.736, 16.538], [8.202, 2.763, 18.382], [4.879, 3.725, 13.984], [4.991, 8.589, 20.107], [6.024, 7.416, 17.057], [10.082, 1.245, 19.984], [4.575, 9.863, 17.863], [4.324, 1.773, 13.459], [6.447, 3.7, 19.744], [8.633, 7.442, 14.141]]}, "structure_after_r2SCAN": {"cell_angstrom": [10.5, 10.5, 29.0], "elements": "Si Si Si O Si O Si O O O O Si Si Si Si O O Si O Si Si O O Si O Si O O Si O O Si O Si O Si Si O Si Si Si O O O O O O O O Si O O O O Si O O O O O O O O O O O O O O O O O O Hf Hf O O O O O O O O O Hf O O O O O O O O Hf O O O Hf O Hf O O Hf O Hf Hf Hf O O O Hf O O Hf Hf O O Hf O O Hf Hf O O O Hf Hf O O Hf Hf O Hf O O O O Hf Hf O O Hf O O Sc O O Sc O Nb O Nb O O O O Nb O Nb O O O O O O Sc O Sc", "tags": "101111000111011101011101101001101000010001110000010101001001000001010111211112112111222122212111221211221122222222112222112121111211212112121221111111111111111111111111", "positions_angstrom": [[4.358, 7.153, 10.477], [4.583, 10.281, 6.077], [8.636, 5.2, 10.982], [10.195, 8.52, 13.338], [6.931, 9.87, 14.419], [8.496, 3.714, 10.085], [7.96, 3.932, 8.463], [3.571, 0.845, 5.32], [2.392, 4.998, 7.582], [6.322, 6.165, 14.34], [5.715, 6.859, 9.606], [0.62, 5.373, 12.657], [2.43, 1.911, 5.836], [1.897, 2.843, 11.696], [4.616, 2.853, 10.47], [2.93, 0.678, 9.752], [4.439, 0.126, 7.68], [6.602, 5.913, 15.899], [9.932, 1.533, 7.336], [9.383, 2.276, 10.79], [8.403, 1.755, 13.71], [4.52, 6.459, 11.919], [4.771, 2.489, 8.858], [0.565, 8.23, 12.012], [5.64, 3.959, 11.005], [3.667, 1.329, 8.482], [3.104, 6.521, 9.676], [2.744, 3.464, 5.408], [8.448, 7.494, 6.634], [7.948, 9.956, 15.754], [0.46, 2.492, 10.918], [3.612, 7.319, 6.365], [1.585, 4.078, 12.745], [7.721, 10.218, 5.896], [0.664, 5.128, 5.716], [2.115, 6.365, 8.413], [6.062, 6.389, 8.103], [8.562, 2.203, 12.137], [2.249, 4.91, 5.957], [8.604, 1.15, 8.19], [9.87, 1.815, 5.732], [3.053, 3.375, 10.68], [10.156, 8.127, 10.626], [10.156, 5.04, 11.389], [9.361, 3.34, 5.395], [0.924, 1.578, 5.267], [7.606, 2.42, 8.005], [9.434, 7.773, 7.912], [8.337, 8.736, 5.594], [9.85, 7.18, 9.347], [4.711, 6.505, 7.243], [4.846, 1.471, 11.335], [7.852, 10.403, 7.509], [9.556, 0.719, 14.063], [9.651, 4.77, 6.138], [9.295, 4.494, 7.711], [0.641, 6.292, 9.025], [6.132, 10.405, 5.551], [3.072, 6.178, 5.308], [8.445, 3.066, 14.613], [4.128, 8.732, 5.778], [7.008, 7.414, 7.328], [8.808, 6.131, 5.804], [6.715, 4.896, 8.092], [2.352, 7.602, 7.374], [10.107, 5.507, 13.902], [8.712, 0.802, 5.153], [1.653, 9.386, 11.742], [2.51, 1.845, 7.464], [9.011, 1.097, 9.755], [8.556, 6.264, 9.781], [2.492, 1.568, 12.464], [8.88, 1.305, 23.453], [1.806, 6.908, 19.744], [10.172, 9.78, 15.303], [4.154, 8.762, 10.644], [1.222, 5.152, 16.041], [8.849, 3.056, 21.499], [1.717, 2.521, 19.044], [2.241, 4.892, 19.682], [1.195, 8.291, 23.526], [2.483, 8.687, 19.581], [7.239, 0.012, 18.672], [10.372, 8.192, 19.872], [5.004, 4.793, 21.983], [8.883, 8.297, 23.462], [8.847, 10.044, 21.507], [0.43, 2.721, 16.748], [6.124, 3.046, 21.686], [3.634, 1.298, 23.465], [8.852, 6.555, 21.497], [1.436, 0.066, 15.73], [0.879, 6.549, 21.697], [3.527, 3.288, 19.417], [4.878, 4.832, 19.821], [10.15, 4.614, 19.826], [3.635, 8.288, 23.453], [7.593, 6.546, 23.079], [4.783, 1.412, 19.734], [10.26, 4.801, 21.984], [8.239, 5.982, 15.866], [2.771, 8.19, 15.769], [7.588, 3.051, 23.079], [3.6, 6.527, 21.505], [6.681, 9.144, 17.129], [3.913, 9.935, 19.328], [10.26, 8.296, 21.996], [3.594, 10.05, 21.508], [3.595, 3.037, 21.499], [3.633, 4.784, 23.459], [10.26, 1.299, 21.991], [1.193, 1.299, 23.521], [1.19, 4.799, 23.517], [7.591, 10.048, 23.087], [5.686, 5.118, 12.702], [3.844, 1.572, 15.249], [0.872, 3.049, 21.7], [2.344, 10.044, 23.096], [6.444, 8.294, 23.511], [0.873, 10.046, 21.713], [1.055, 4.278, 18.038], [5.499, 6.475, 18.91], [6.439, 4.797, 23.508], [5.503, 2.115, 17.091], [8.88, 4.805, 23.45], [9.204, 9.724, 19.284], [4.45, 3.506, 15.886], [3.808, 5.482, 15.375], [10.02, -0.394, 17.423], [2.343, 6.54, 23.09], [3.459, -0.318, 15.991], [0.974, 6.538, 17.989], [5.003, 1.298, 21.989], [9.547, 4.734, 17.484], [6.441, 1.304, 23.512], [3.197, 3.835, 17.428], [8.183, 8.247, 18.148], [5.011, 8.292, 21.986], [0.875, 1.099, 17.809], [6.119, 10.048, 21.702], [4.102, 10.148, 13.111], [2.344, 3.045, 23.088], [6.125, 6.543, 21.688], [1.316, 6.785, 12.274], [9.839, 4.155, 15.526], [6.034, 4.578, 16.575], [3.625, 6.615, 18.082], [9.441, 6.872, 17.423], [7.498, 5.707, 18.87], [3.299, 10.264, 11.448], [2.764, 0.345, 17.864], [6.667, 1.84, 18.438], [7.489, 8.65, 13.583], [6.919, 0.916, 13.761], [7.65, 5.452, 12.18], [5.562, 9.647, 15.265], [8.462, 4.142, 19.069], [9.823, 7.851, 15.744], [2.665, 6.451, 16.397], [8.331, 2.529, 17.864], [5.005, 3.56, 13.832], [5.216, 8.256, 19.799], [6.092, 7.137, 16.912], [10.248, 0.903, 19.625], [4.789, 9.606, 17.556], [4.64, 1.569, 13.376], [6.813, 3.284, 19.574], [8.717, 7.13, 14.128]]}, "run_times": ["melt and quench of 2 cells with the learned potential PET-MAD, 64 runs (168 atoms): 2,104 to 5,550 s each on 4 vCPUs (AMD EPYC, Intel Xeon).", "r²SCAN relaxation, 128 runs (168 atoms): 101 to 1,248 s each on 16 vCPUs (AMD EPYC, Intel Xeon).", "HSE06 single point, 4 runs (168 atoms): 422 to 907 s each on 16 vCPUs (AMD EPYC, Intel Xeon)."]}